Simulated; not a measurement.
{"stack_from_the_bottom_up": "W(110) | about 3 O atoms per nm² | W(110)", "subject": "The electrical resistance and the adhesion of a join that holds foreign atoms, such as an etch, a precursor or the air leaves, as at the floor of a via in a chip's wiring.", "series": ["Conductors on both sides of about 3 O atoms per nm² (what changes is the conductor)", "W(110) | about 3 O atoms per nm² | another conductor (what changes is that conductor, and with it the match of the lattices)", "O between two crystals of W(110) (what changes is its amount)", "About 3 foreign atoms per nm² between two crystals of W(110) (what changes is their element)"], "method": {"structure": "Plane-wave PAW r²SCAN in our DFT code, at 0 K, with a smooth cutoff centred on 540 eV and no spin–orbit coupling. The slab has 81 atoms and 57 Å², with vacuum beyond it and a dipole correction. Its crystals share one plane lattice, at which each bulk was relaxed along the normal. Each lead's outer planes keep that bulk's spacing, and the upper ones move as one block. The rest was relaxed with 14 k-points in the plane and 0.2 eV of Gaussian smearing, without spin.", "search": "The learned potentials PET-MAD-XS and PET-MAD proposed forms, in 1,035 relaxations and short anneals. Those varied each crystal's translation and twin, the foreign atoms' places, and the number of each lead's atoms at its face (by whole formula units), which come from or go to its bulk. 4 of 4 independent searches ended within 0.01 J/m² of PET-MAD's lowest. r²SCAN relaxed 11 forms, and the lowest that kept both leads' crystals whole is given, whose start PET-MAD had put 0.06 J/m² over its own. The faces, their orientation and the repeat were chosen, and the foreign atoms were kept at the join and from forming a gas's molecules, so their loss wasn't tried.", "resistance": "Landauer transmission at zero bias between two semi-infinite perfect crystals, from plane-wave PAW DFT in our DFT code, in r²SCAN, PBEsol, LAK (the meta-GGA of Lebeda, Aschebrock and Kümmel) and PBEsol+SOC (with spin–orbit coupling), all on one structure. The junction's potential comes from a slab of 161 atoms, with about 15 Å or more of each crystal, k-points that span 38 Å or more, a Gaussian smearing of 0.1 eV and no search for lower electronic states. Each crystal's potential comes from a bulk run of its own. The plane waves fade out smoothly around 540 eV in r²SCAN, 510 eV in PBEsol, 570 eV in LAK and 510 eV in PBEsol+SOC. The conductance per area, G, is averaged over the electrons' energies at 300 K, with the atoms at rest, and is summed over 100 inequivalent k-points in r²SCAN, on a fixed mesh of 14×14. With G₁ and G₂ the perfect crystals' ballistic conductances, the specific resistance is 1/G − (1/G₁ + 1/G₂)/2, a formula that takes the arriving electrons' directions to be randomised. 1 fΩ m² is 10⁻¹⁵ Ω m².", "adhesion": "The work of separation is the least that was found for a cut at the join, with the foreign atoms free to take any place on either face, so a fast crack may need more. The leads' atoms only relax after each such move, though that can rebuild a face. None comes from or goes to the bulk on parting, so the faces keep any vacancies of the join. The potentials relaxed 748 partings, and r²SCAN their best 6. Those came from two independent searches, whose works agreed within 0.01 J/m². They tried other places for the foreign atoms only in cuts that ran among them or within about a plane of the nearest, though then from any depth, and only relaxed the other cuts. Each half keeps the stack's plane lattice, and was shaken and relaxed by r²SCAN, with no other search for reconstructions. The energies are single points with 30 k-points and 0.15 eV of smearing, extrapolated to none, each with a search for lower electronic states, which tries other magnetic orders in r²SCAN only. PBEsol and RPBE use r²SCAN's structures, scaled evenly to their own mean volume of the two leads."}, "checks_and_errors": {"resistance": "This method missed its lab check. On sharp joins of 27 pairs of elemental metals, the main method differed from the resistances measured in cold, mostly sputtered multilayers by a factor of 1.8 on average, with 16 too high, and several off by over threefold. A magnet counted by a quarter of the sum of its two spins' resistances. Without the 4 pairs that mix most in those samples the mean factor was 1.6. Where two pairs' measurements differ by over 75%, it ordered them rightly 83% of the time. Through a layer of h-BN it was many orders of magnitude under the one measurement, whose transferred sheet may not have been in clean contact. We found no usable measurement for a conducting liner, a residue or a compound's join. As a second code, SIESTA with TBtrans repeated 88 of our smaller junctions in PBEsol, on the same structures and by the same formula. Of those, 53 had a liner or residue, and 81 were drawn at random. It gave no result on 2 more. It hadn't finished 2 more. Our DFT code's whole resistance differed from SIESTA's by a median 1.9%, and by at most 17%.", "adhesion": "Works of adhesion missed our lab check, on 12 similar pairs, nearly all with Cu. Clean cells at 0 K differed from the measurements, most of which were made hot, by 99% of their size on average (10 too high).", "our_tests_of_these_stacks": "In 12 stacks, longer leads with refined k-points moved the resistance by under 4%, but by 9% through graphene. In eight, denser k-points moved the work by under 1%. The structure is far less sure. Nearly tied forms have differed twofold in resistance. In ten such joins a repeat of 1.6 to 2 times the area, with nearly the same amount, changed the resistance by a median 11% and by up to 33%. It changed the work by a median 11% and by up to 43%, except that the weakest join's doubled. Those changes include any misses of the searches. In 12 drawn at random, a search of twice the effort from another seed ended over 0.01 J/m² lower twice and higher twice, by up to 0.09 J/m² (about 4% of a typical work). ", "limits": "A join with foreign atoms is in the lowest form that was found with the conductors' faces free to rearrange, and not as a process would leave it. Leads of one conductor are aligned or twinned, so their clean join has no ordinary grain boundary and little or no resistance, whereas two conductors' has its own. The repeat is too small for wide islands. Semilocal functionals can make an oxide or a halide conduct too well."}, "layers_in_r²SCAN": {"lower W": {"crystal": "bcc", "surface_cells": 8, "principal_strains_in_the_plane_percent": [0.0, 0.0], "strain_along_the_normal_percent": 0.0}, "O": {"atoms": {"O": 2}, "atoms_per_nm2": 3.5, "range_of_their_heights_A": 1.84}, "upper W": {"crystal": "bcc", "surface_cells": 8, "principal_strains_in_the_plane_percent": [0.0, 0.0], "strain_along_the_normal_percent": 0.0, "least_angle_between_its_closest_rows_and_those_of_the_crystal_below_deg": 0}, "the_conductor's_atoms_at_the_join_beyond_two_perfect_faces": -1}, "resistance": {"by_method": {"r²SCAN": {"specific_resistance_fOhm_m2": 0.577, "conductance_per_fOhm_m2": 0.5476, "perfect_crystal's_ballistic_conductance_per_fOhm_m2": 0.801, "percent_of_channels_reflected": 31.6, "change_in_the_resistance_on_every_other_k_point_percent": -0.7}, "PBEsol": {"specific_resistance_fOhm_m2": 0.526, "conductance_per_fOhm_m2": 0.6063, "perfect_crystal's_ballistic_conductance_per_fOhm_m2": 0.89, "percent_of_channels_reflected": 31.9, "change_in_the_resistance_on_every_other_k_point_percent": -0.9}, "LAK": {"specific_resistance_fOhm_m2": 0.629, "conductance_per_fOhm_m2": 0.4844, "perfect_crystal's_ballistic_conductance_per_fOhm_m2": 0.697, "percent_of_channels_reflected": 30.5, "change_in_the_resistance_on_every_other_k_point_percent": 5.0}, "PBEsol+SOC": {"specific_resistance_fOhm_m2": 0.673, "conductance_per_fOhm_m2": 0.4967, "perfect_crystal's_ballistic_conductance_per_fOhm_m2": 0.746, "percent_of_channels_reflected": 33.4, "change_in_the_resistance_on_every_other_k_point_percent": -1.3}}, "range_across_methods_as_percent_of_their_mean": 24.6, "what_it_adds_to_a_via_of_10_by_10_nm_in_r²SCAN_ohm": 5.77}, "adhesion": {"the weakest cut": {"work_of_separation_J_m2": {"r²SCAN": 5.27, "PBEsol": 5.45, "RPBE": 4.43}, "O_atoms_on_each_half": {"lower": 2, "upper": 0}, "outer_layers_of_each_relaxed_half_ending_at_its_face": {"lower": "8 W / 7 W / 2 O", "upper": "8 W / 8 W"}, "work_functions_of_the_parted_faces_in_r²SCAN_eV": {"lower half": 4.66, "upper half": 4.83}}}, "other_low_forms": [{"r²SCAN_energy_over_the_given_form_J_m2": 0.058, "r²SCAN_specific_resistance_fOhm_m2": 0.504}], "with_copper_for_comparison": {"Cu(111) | about 3 O atoms per nm² | Cu(111)": {"specific_resistance_fOhm_m2": {"r²SCAN": 0.345, "PBEsol": 0.337, "LAK": 0.352}, "work_of_separation_J_m2": {"r²SCAN": 2.54, "PBEsol": 2.65, "RPBE": 1.66}}}, "bonds_and_charges_in_r²SCAN": {"O": {"its_atoms": {"O": {"atoms": 2, "mean_bader_charge_e": -1.23}}, "their_neighbours": {"O-O": {"shortest_A": 2.59}, "O-W": {"shortest_A": 2.05, "within_2.53_A": {"for_each_atom": 5.0, "mean_A": 2.17}}}, "the_leads'_atoms_within_its_range_of_heights": {"W": {"atoms": 7, "mean_bader_charge_e": 0.13}}, "the_leads'_atoms_that_it_touches_beyond_that_range": {"W": {"atoms": 6, "mean_bader_charge_e": 0.21}}}, "the leads' deeper relaxed planes": {"lower W": {"W": {"atoms": 16, "mean_bader_charge_e": 0.01}}, "upper W": {"W": {"atoms": 13, "mean_bader_charge_e": 0.01}}}, "net_bader_charge_e_per_nm2": {"O": -4.3}}, "notes": ["From the bottom up, the repeat's layers of atoms around the O are 8 W / 8 W / 1 O / 7 W / 1 O / 8 W / 8 W, with 2.2, 1.3, 0.9, 0.9, 1.3 and 2.2 Å between their mean heights. The plane there that the fewest bonds between the leads' atoms cross has 93% as many as in the lower crystal, counting a bond as fading from 2.83 to 3.16 Å.", "On parting, 1 W of the leads moved by over 1 Å (up to 2.7), and the work includes whatever that rebuilding gains."], "structure": {"about": "The relaxed slab. Its first 16 atoms and its next 16 are perfect crystal, which the lower and the upper lead continue.", "cell_A": [[7.7624, 0.0, 0.0], [2.5875, 7.3185, 0.0], [0.0, 0.0, 34.0]], "atoms_A": [["W", 5.175, 3.659, 8.741], ["W", 5.175, 6.404, 8.741], ["W", 2.587, 1.83, 8.741], ["W", 2.587, 4.574, 8.741], ["W", 0.0, 0.0, 8.741], ["W", 7.762, 2.744, 8.741], ["W", 7.762, 5.489, 8.741], ["W", 5.175, 0.915, 8.741], ["W", 6.469, 4.574, 6.5], ["W", 3.881, 0.0, 6.5], ["W", 3.881, 2.744, 6.5], ["W", 3.881, 5.489, 6.5], ["W", 1.294, 0.915, 6.5], ["W", 1.294, 3.659, 6.5], ["W", 9.056, 6.404, 6.5], ["W", 6.469, 1.83, 6.5], ["W", 1.368, 3.557, 24.429], ["W", 1.368, 0.812, 24.429], ["W", 3.955, 5.386, 24.429], ["W", 3.955, 2.642, 24.429], ["W", 6.543, 7.216, 24.429], ["W", 6.543, 4.472, 24.429], ["W", 6.543, 1.727, 24.429], ["W", 9.13, 6.301, 24.429], ["W", 2.661, 4.472, 26.67], ["W", 2.661, 1.727, 26.67], ["W", 5.249, 6.301, 26.67], ["W", 5.249, 3.557, 26.67], ["W", 5.249, 0.812, 26.67], ["W", 7.836, 5.386, 26.67], ["W", 7.836, 2.642, 26.67], ["W", 2.661, 7.216, 26.67], ["W", 1.314, 0.898, 15.489], ["W", 3.916, 2.698, 15.438], ["W", 9.015, 6.463, 15.352], ["W", 6.487, 1.816, 15.464], ["W", 6.48, 4.55, 15.488], ["W", 6.477, 7.297, 15.464], ["W", 5.16, 3.64, 17.687], ["W", 3.887, 5.438, 15.527], ["W", 2.588, 1.823, 13.227], ["W", 2.595, 4.565, 13.234], ["W", 0.008, -0.002, 13.219], ["W", 7.781, 2.743, 13.239], ["W", 7.762, 5.481, 13.219], ["W", 5.168, 0.925, 13.198], ["W", 5.182, 3.658, 13.226], ["W", 5.171, 6.387, 13.239], ["W", 3.88, 2.747, 10.982], ["W", 3.881, 5.486, 10.988], ["W", 1.298, 0.914, 10.986], ["W", 1.296, 3.658, 10.988], ["W", 9.057, 6.403, 10.983], ["W", 6.471, 1.83, 10.986], ["W", 6.469, 4.571, 10.986], ["W", 3.88, -0.001, 10.986], ["W", 5.213, 0.863, 17.705], ["W", 7.854, 5.407, 17.721], ["W", 7.748, 2.655, 17.704], ["W", 2.636, 7.204, 17.719], ["W", 1.341, 3.64, 15.527], ["W", 2.613, 1.841, 17.688], ["W", 5.267, 6.387, 17.705], ["W", 6.536, 1.747, 19.949], ["W", 9.097, 6.347, 19.975], ["W", 1.364, 3.604, 19.888], ["W", 1.348, 0.825, 19.925], ["W", 3.913, 5.404, 19.888], ["W", 3.999, 2.581, 20.062], ["W", 6.526, 7.229, 19.949], ["W", 6.536, 4.494, 19.926], ["W", 7.841, 2.656, 22.169], ["W", 2.663, 7.221, 22.183], ["W", 2.656, 4.479, 22.177], ["W", 2.654, 1.729, 22.189], ["W", 5.234, 6.302, 22.168], ["W", 5.25, 3.563, 22.19], ["W", 5.258, 0.801, 22.21], ["W", 7.83, 5.386, 22.183], ["O", 2.101, 5.266, 16.784], ["O", 3.154, 3.772, 18.625]]}, "run_times": ["r²SCAN relaxation of a bulk crystal, in our DFT code (1 atoms): 5 s on 8 vCPUs (AMD EPYC).", "r²SCAN relaxation of the bulk crystals on their common plane lattice, in our DFT code (1 atoms): 9 s on 16 vCPUs (AMD EPYC).", "search for the stack's forms with the learned potentials PET-MAD-XS and PET-MAD, 4 runs (81 atoms): 1,237 to 1,786 s each on 16 vCPUs (AMD EPYC).", "r²SCAN relaxation of the stack, in our DFT code, 10 runs (80 to 82 atoms): 18 to 31 s each on one H200.", "r²SCAN single point of a strained bulk crystal, in our DFT code (1 atoms): 16 s on 16 vCPUs (AMD EPYC).", "r²SCAN relaxation of the stack, in our DFT code (82 atoms): 22 s on one H100.", "r²SCAN single point, in our DFT code (81 atoms): 42 s on one H100.", "r²SCAN single point, in our DFT code, 3 runs (40 to 81 atoms): 25 to 44 s each on one H200.", "search for the weakest cut with the learned potentials PET-MAD-XS and PET-MAD, 2 runs (81 atoms): 140 to 232 s each on 16 vCPUs (AMD EPYC, Intel Xeon).", "r²SCAN relaxation of one of the parted halves, in our DFT code, 9 runs (40 to 49 atoms): 8 to 17 s each on one H200.", "r²SCAN relaxation of one of the parted halves, in our DFT code, 3 runs (32 to 33 atoms): 57 to 112 s each on 16 vCPUs (AMD EPYC, Intel Xeon).", "PBEsol relaxation of a bulk crystal, in our DFT code (1 atoms): 5 s on 16 vCPUs (AMD EPYC).", "PBEsol single point, in our DFT code, 3 runs (40 to 81 atoms): 19 to 27 s each on one H200.", "RPBE relaxation of a bulk crystal, in our DFT code (1 atoms): 6 s on 16 vCPUs (AMD EPYC).", "RPBE single point, in our DFT code, 3 runs (40 to 81 atoms): 16 to 32 s each on one H200.", "r²SCAN transmission in our DFT code, 2 runs (161 atoms): 82 to 103 s each on one H200.", "PBEsol transmission in our DFT code (161 atoms): 74 s on one H200.", "LAK transmission in our DFT code (161 atoms): 89 s on one H200.", "PBEsol+SOC transmission in our DFT code (161 atoms): 438 s on one H200."]}